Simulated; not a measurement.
{"material": "amorphous Sn₇₀Zn₃₀ oxide", "nominal_atomic_percent": {"O": 62.96, "Sn": 25.93, "Zn": 11.11}, "how_its_cells_were_made": "The learned potential PET-MAD-S 1.6 cooled 6 melts of about 100 atoms (starting temperature 3200 to 3700 K) at 70 to 81 K/ps, with its pressure corrected to DFT's, to 45% of their starting temperature, and then to 300 K in a few ps. VASP, in r²SCAN+rVV10 without spin, then relaxed each glass's atoms and volume at 0 K. Springs kept the hot anions from pairing. So fast a quench leaves more disorder than a real glass has, and the composition may really crystallise or unmix.", "cell": "Number 4 of 6. One cell's values scatter about the glass's.", "atoms_in_the_cell": {"O": 63, "Sn": 26, "Zn": 11}, "structure": {"method": "A learned potential's quench, last relaxed in r²SCAN+rVV10 by our DFT code.", "cubic_cell_side_angstrom": 10.749, "positions_angstrom": {"O": [[0.42, 7.08, 1.5], [1.15, 9.68, 2.35], [5.91, 1.9, 2.79], [4.73, 10.38, 5.76], [7.15, 1.86, 10.36], [0.13, 7.74, 7.54], [3.9, 4.56, 4.42], [3.22, 1.18, 8.17], [8.41, 7.31, 1.27], [8.25, 10.02, 9.76], [0.07, 4.09, 1.96], [8.21, 7.56, 8.2], [6.76, 9.34, 4.07], [6.8, 6.51, 5.87], [3.91, 8.98, 3.01], [5.54, 4.48, 1.28], [8.15, 4.74, 1.63], [2.71, 3.14, 6.41], [8.54, 2.12, 7.99], [4.68, 5.21, 7.56], [4.2, 7.3, 5.41], [3.22, 0.56, 1.15], [1.33, 1.98, 10.49], [7.87, 4.82, 7.54], [2.41, 8.4, 0.38], [10.31, 8.53, 10.08], [3.18, 6.15, 2.25], [8.77, 6.19, 4.02], [0.41, 1.96, 6.5], [9.15, 3.23, 5.05], [10.12, 5.38, 6.39], [8.74, 10.17, 6.65], [1.96, 5.15, 0.06], [7.27, 1.16, 5.1], [10.41, 5.69, 9.86], [6.79, 5.42, 9.76], [5.58, 2.54, 6.75], [1.74, 10.51, 5.09], [9.4, 3.12, 10.26], [6.19, 6.79, 2.97], [9.18, 9.46, 2.81], [5.49, 7.62, 0.63], [1.05, 3.49, 4.53], [4.09, 3.18, 9.81], [1.93, 5.86, 6.42], [10.06, 0.28, 0.67], [4.47, 10.14, 9.82], [9.95, 8.43, 5.06], [2.72, 6.94, 9.13], [1.03, 1.54, 2.96], [6.28, 10.58, 7.9], [1.77, 8.1, 4.35], [5.12, 7.79, 8.22], [6.55, 4.21, 4.56], [10.52, 0.22, 8.63], [6.96, 10.0, 1.35], [8.57, 1.9, 2.32], [1.12, 3.59, 8.53], [9.9, 0.83, 4.49], [2.92, 8.9, 7.06], [2.92, 3.38, 2.0], [3.78, 1.67, 4.29], [0.62, 5.9, 3.84]], "Sn": [[5.67, 2.37, 4.78], [6.56, 6.4, 7.98], [1.97, 1.72, 5.04], [4.37, 10.2, 7.78], [5.79, 8.71, 2.36], [9.09, 1.2, 9.77], [0.04, 9.88, 4.0], [0.46, 3.87, 10.44], [0.46, 7.01, 5.61], [1.23, 0.6, 1.21], [4.11, 3.24, 7.8], [2.19, 7.91, 2.29], [6.79, 6.04, 0.95], [9.74, 5.87, 2.27], [3.37, 9.17, 5.02], [2.22, 4.73, 3.35], [3.73, 4.54, 0.6], [1.05, 7.14, 10.22], [10.08, 2.62, 3.3], [0.89, 4.03, 6.63], [9.04, 1.4, 6.24], [5.34, 5.89, 4.52], [9.53, 9.16, 8.22], [8.2, 4.94, 5.53], [3.48, 6.88, 7.32], [8.98, 9.23, 0.8]], "Zn": [[6.39, 0.0, 9.92], [3.57, 1.24, 10.16], [9.53, 6.13, 8.23], [7.14, 2.88, 1.43], [8.22, 8.07, 4.14], [1.22, 1.47, 8.36], [4.11, 8.18, 10.12], [7.6, 0.38, 3.12], [6.77, 10.18, 6.04], [4.05, 1.75, 2.36], [7.68, 3.61, 9.16]]}}, "density": {"method": "The volume that VASP's r²SCAN+rVV10 gave after the learned potential's quench.", "known_error": "It was 4% from the measured density (root mean square) in 45 oxide glasses and dense films.", "g_per_cm3": 6.44}, "thermal_conductivity": {"method": "Calculated by the harmonic theory of Allen and Feldman, in r²SCAN+rVV10 without spin, by our plane-wave PAW DFT code. That relaxed the cell's atoms again at its volume, to 0.003 eV/Å, and found its force constants by perturbation theory, at 500 eV and Γ. They were interpolated to 4×4×4 wavevectors, with the long-ranged forces of the Born charges. A mode's diffusivity sums its couplings to the others by the heat flux, and we gave that sum's delta function a Gaussian's standard deviation of 1 meV, which is four spacings of the lower half of the modes. The modes have Bose–Einstein statistics, and the structure is frozen at every temperature. Anharmonicity, the long free paths of sound waves, any electrons' heat and a film's interfaces are left out.", "known_error": "It usually reads low, and it failed its check on films. For about 55 bulk oxide glasses at room temperature, it gave a median 0.8 of the measured value, and 0.65 to 1.1 for eight in ten. About a quarter of those were measured as diffusivities, which we multiplied by our own heat capacities. For 19 oxide and nitride films the median was 0.8 too, but that range was 0.5 to 1.6, and it predicted the changes between one laboratory's films no better than assuming none. In–Zn and In–Ga–Zn oxides read 0.45 to 0.75, and no oxide of Hf or Zr could be checked. Other temperatures are nearly unchecked, and the cold values can be much lower still, as Si₃N₄'s was at 100 K.", "at_300_k_w_per_m_k": 0.85, "along_x_y_and_z_at_300_k_w_per_m_k": [0.839, 0.858, 0.853], "by_temperature_w_per_m_k": {"100 K": 0.467, "150 K": 0.62, "200 K": 0.726, "250 K": 0.799, "300 K": 0.85, "400 K": 0.912, "500 K": 0.946, "600 K": 0.966}}, "dielectric_response": {"method": "Perturbation theory in r²SCAN+rVV10 by our DFT code, on a shifted 2×2×2 mesh, with the ions' part from the harmonic modes at Γ. One soft mode can dominate that part in a cell.", "known_error": "These weren't themselves checked against measurements. In 356 oxide cells both constants were a median 2% above those of a method in VASP, whose static constant erred by about 25% against measured oxides. That one was 1.6 to 1.8 times too high for five of nine films with much La or Zr, and only 0.4 to 0.6 of the four highest measured constants, those of Nb₂O₅, SrTa₂O₆, LaLuO₃ and a bismuth borate.", "electronic_dielectric_constant": 4.37, "static_dielectric_constant": 14.6, "mean_born_charges_e": {"O": -2.07, "Sn": 4.06, "Zn": 2.26}}, "run_times": ["r²SCAN+rVV10 relaxation, perturbation theory with a field and Allen–Feldman sums in our DFT code (100 atoms): 644 s on 16 vCPUs (AMD EPYC)."]}